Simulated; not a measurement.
{"material": "amorphous SiO₂/largely crystalline HfO₂ with an oxide layer of 75% Nb and 25% Y", "family": "dipole layers between amorphous silica and largely crystalline hafnia", "design": {"dopant": "Y", "codopant": "Nb", "share": 75}, "added_cations_1e14_per_cm2": {"Nb": 5.44, "Y": 1.81}, "method": "Learned potentials made this structure. NEP89 quenched the two films, and PET-MAD relaxed them, and then, with every mass set to 25 u, melted the middle of the stack at 5000 K, held it at 3200 K for 4.5 ps, cooled it to 1400 K in 9 ps and then to 100 K, and relaxed it. r²SCAN at 500 eV (PAW, Γ point, dipole correction) then relaxed it for up to 12 steps, towards 0.12 eV/Å. Atoms tagged 0 stayed where the potentials put them, and those tagged 2 moved as one body. The undoped stacks' and crystalline oxides' values were calculated beforehand in the DFT code, with the same PAW files. A threshold shift is the vacuum step of a blank, which is the same stack with a layer of HfO₂, less this stack's.", "check_against_measurements": "This method missed its check: for six elements, differences between mean shifts were 0.32 V off, where 0.25 was allowed and predicting no change gives 0.44. That supports a large change's direction, and not its size. The other quantities are unchecked. No measured shift was compared for Nb. Measured with Y alone, in other stacks: −0.14 V for 0.1 nm of its oxide, and −0.22 V for 0.7 nm (Zheng et al., IEEE Transactions on Electron Devices, 2022).", "limits": "There is no silicon channel, gate metal or fixed charge, and the layer was put at the interface by hand. The potentials have no explicit long-range electrostatics. PET-MAD's energies favour large dipoles more than r²SCAN's do, so it probably exaggerates differences between layers. The slab's free faces can set its gap. The melt's height is fixed by an assumed volume for each oxide, which the added thickness mostly repeats.", "note": "This is one small glass. Its step scatters from glass to glass by 0.6 to 1.2 V, depending on the layer, so only the mean of many is a prediction. A state's shares are as the DFT code divides it among the atoms, and another division would give other shares.", "zero_of_the_shifts": "The blank only adds HfO₂ to HfO₂, which should shift nothing, yet its vacuum step lies 0.26 ± 0.05 V from that of the stack with no layer, for an unknown cause. So the zero of these shifts is unsure by about that much, and those from the blank were mostly more negative than the measured ones. This layer's mean shift is negative from the blank and positive from the stack with no layer, so the calculation doesn't show which way it moves a threshold.", "threshold_shift_of_all_cells_V": {"mean": -0.268, "standard_error": 0.062, "cells": 126, "mean_from_the_stack_with_no_layer": 0.007}, "r2SCAN": {"vacuum_step_hafnia_less_silica_eV": -0.824, "slab_gap_eV": 2.839, "highest_filled_state_shares": {"Si": 0.0, "O": 0.94, "Hf": 0.06, "Nb": 0.0, "Y": 0.0}, "lowest_empty_state_shares": {"Si": 0.01, "O": 0.34, "Hf": 0.02, "Nb": 0.63, "Y": 0.0}, "threshold_shift_V": -0.336, "largest_force_left_eV_per_angstrom": 0.106, "dopants": {"Nb": {"effective_coordination_number": 4.64, "oxygen_bond_angstrom": 1.907, "share_of_its_oxygens_on_Si": 0.4, "share_of_its_oxygens_on_Hf": 0.36}, "Y": {"effective_coordination_number": 5.6, "oxygen_bond_angstrom": 2.31, "share_of_its_oxygens_on_Si": 0.23, "share_of_its_oxygens_on_Hf": 0.62}}, "Si_O_Si_bridges": 42, "oxygens_on_one_Si": 12, "O_O_bonds": 0}, "structure_from_the_learned_potentials": {"cell_angstrom": [10.5, 10.5, 30.0], "elements": "Si Si O O Si O Si O Si Si O O O O O O Si O O Si O O Si O O O O O Si O O O O Si O O Si Si O O Si O Si Si O O Si Si O O O O O O Si O O O O O O O Si O O Si O Si Si O O Si O O O O O O Hf O Hf O O O Hf O O O O O O O Hf O O Hf O O O Hf O Hf Hf Hf Hf O Hf O Hf Hf O Hf O O O O O Hf O O Hf Hf O O Hf Hf O O O O O O O O O Hf Hf O O O Hf O Hf Hf Nb O O Nb Nb Y Nb O O O O O O Nb O Y Nb O O O O O O O O O", "tags": "01010000111000011101111001001111111001100001110001010110001110011110111022211112211121111122122211112122122121122121211221212111121112221121111211111111111111111111111111", "positions_angstrom": [[4.026, 0.804, 6.171], [8.214, 3.854, 12.104], [7.85, 9.579, 5.324], [7.559, 6.55, 10.059], [6.425, 9.243, 6.082], [7.815, 1.216, 8.538], [9.622, 6.257, 6.0], [5.628, 2.714, 8.818], [4.688, 7.962, 10.586], [1.788, 3.242, 10.258], [1.118, 4.045, 14.314], [0.784, 2.546, 5.48], [5.471, 4.987, 5.531], [0.204, 5.222, 5.299], [9.85, 6.064, 7.618], [5.211, 7.5, 9.122], [6.994, 2.181, 9.638], [2.0, 9.535, 9.1], [6.724, 6.075, 7.592], [6.288, 6.302, 9.09], [0.564, 4.27, 9.81], [3.291, 3.817, 10.041], [10.486, 5.149, 13.762], [9.876, 7.841, 5.653], [8.093, 5.905, 5.49], [5.01, 9.544, 10.671], [2.8, 4.302, 5.419], [1.184, 4.244, 7.492], [7.161, 6.616, 11.651], [6.358, 1.244, 10.787], [1.312, 6.684, 9.001], [1.884, 1.788, 9.506], [8.056, 2.724, 13.243], [4.604, 3.95, 9.114], [5.542, 5.05, 9.792], [3.598, 0.368, 7.704], [8.024, 10.09, 8.448], [1.771, 8.058, 9.791], [5.618, 7.208, 11.714], [4.524, 2.376, 6.014], [1.084, 0.961, 5.783], [5.212, 10.276, 5.698], [9.383, 9.387, 5.894], [6.472, 10.163, 10.939], [9.687, 4.53, 12.479], [1.051, 1.06, 18.344], [1.238, 4.073, 5.88], [2.177, 0.593, 8.493], [4.113, 4.438, 7.671], [6.109, 3.455, 16.8], [6.049, 7.687, 5.684], [3.111, 7.684, 10.658], [2.629, 0.649, 5.302], [7.695, 9.597, 9.98], [7.768, 1.846, 14.601], [6.734, 9.429, 7.684], [9.28, 9.691, 7.5], [1.032, 0.646, 7.37], [7.933, 3.231, 10.554], [1.001, 6.398, 13.415], [0.635, 8.413, 10.902], [10.432, 10.447, 5.201], [4.257, 4.004, 6.114], [6.216, 1.653, 14.736], [7.195, 5.119, 12.289], [0.503, 9.598, 11.971], [3.321, 1.843, 14.191], [0.467, 5.274, 8.512], [1.19, 7.778, 14.241], [6.803, 9.877, 12.507], [0.274, 8.893, 13.451], [6.55, 6.152, 5.997], [5.424, 9.684, 23.987], [7.889, 8.265, 22.644], [2.874, 9.808, 24.1], [9.207, 9.679, 19.873], [4.838, 6.92, 15.978], [0.08, 0.988, 22.074], [2.415, 2.846, 18.797], [10.397, 9.835, 24.143], [9.725, 1.261, 23.79], [6.504, 6.378, 20.522], [0.114, 8.12, 22.055], [3.839, 2.84, 20.377], [9.492, 4.598, 23.657], [7.491, 6.149, 16.501], [0.418, 7.838, 15.675], [8.185, 8.229, 14.777], [4.32, 4.47, 15.227], [2.457, 2.875, 16.653], [2.985, 6.465, 24.028], [7.913, 4.413, 22.473], [5.154, 1.228, 19.892], [0.489, 2.924, 23.937], [8.358, 6.291, 24.118], [6.645, 9.869, 22.417], [3.711, 1.249, 18.346], [1.2, 6.368, 20.363], [5.334, 4.763, 22.037], [2.337, 6.255, 18.653], [5.453, 1.209, 22.181], [5.074, 8.074, 19.827], [4.128, 8.147, 23.538], [1.818, 2.92, 22.411], [7.712, 9.948, 18.483], [2.641, 8.174, 22.124], [1.53, 9.871, 22.494], [5.795, 5.582, 18.312], [4.18, 0.961, 23.791], [10.261, 1.065, 19.958], [1.173, 2.707, 20.425], [9.55, 7.94, 23.695], [0.298, 6.35, 23.999], [6.609, 10.213, 20.386], [2.719, 4.712, 22.183], [4.063, 9.859, 19.976], [5.706, 1.651, 24.799], [4.954, 4.604, 20.03], [9.536, 10.266, 11.903], [8.576, 2.87, 24.499], [6.854, 6.239, 22.6], [10.094, 4.45, 20.023], [7.964, 0.781, 23.069], [9.142, 2.706, 20.239], [4.248, 4.848, 23.692], [7.708, 6.325, 18.839], [1.001, 4.519, 18.588], [3.858, 6.48, 20.048], [5.329, 8.251, 21.869], [3.405, 2.925, 23.861], [8.529, 4.498, 18.509], [6.272, 3.049, 19.608], [2.198, 5.934, 16.545], [5.477, 6.677, 23.975], [2.658, 1.056, 22.269], [1.612, 6.375, 22.43], [7.617, 2.747, 18.03], [9.128, 6.334, 20.352], [5.937, 4.204, 24.479], [6.354, 0.94, 18.092], [2.469, 9.898, 18.658], [0.174, 4.624, 22.035], [10.39, 7.993, 19.9], [6.766, 2.718, 23.559], [9.141, 7.347, 16.092], [1.542, 2.954, 11.815], [2.73, 8.181, 14.416], [2.516, 4.393, 15.63], [3.745, 8.602, 16.049], [10.083, 0.658, 16.364], [8.418, 9.343, 13.217], [2.395, 9.866, 16.611], [1.734, 0.129, 12.136], [8.868, 9.404, 16.901], [8.95, 1.173, 18.267], [4.972, 9.844, 15.77], [3.773, 8.161, 18.046], [5.775, 5.362, 16.448], [9.562, 5.714, 14.971], [4.646, 1.604, 16.066], [1.786, 1.711, 13.272], [6.696, 8.182, 18.558], [3.543, 4.518, 18.479], [0.546, 1.326, 14.502], [8.5, 2.338, 16.01], [1.241, 9.887, 20.39], [8.226, 7.622, 12.312], [8.534, 0.373, 14.437], [1.318, 8.119, 18.516], [9.37, 7.247, 18.05]]}, "structure_after_r2SCAN": {"cell_angstrom": [10.5, 10.5, 30.0], "elements": "Si Si O O Si O Si O Si Si O O O O O O Si O O Si O O Si O O O O O Si O O O O Si O O Si Si O O Si O Si Si O O Si Si O O O O O O Si O O O O O O O Si O O Si O Si Si O O Si O O O O O O Hf O Hf O O O Hf O O O O O O O Hf O O Hf O O O Hf O Hf Hf Hf Hf O Hf O Hf Hf O Hf O O O O O Hf O O Hf Hf O O Hf Hf O O O O O O O O O Hf Hf O O O Hf O Hf Hf Nb O O Nb Nb Y Nb O O O O O O Nb O Y Nb O O O O O O O O O", "tags": "01010000111000011101111001001111111001100001110001010110001110011110111022211112211121111122122211112122122121122121211221212111121112221121111211111111111111111111111111", "positions_angstrom": [[4.026, 0.804, 6.171], [8.021, 3.695, 12.161], [7.85, 9.579, 5.324], [7.51, 6.459, 10.059], [6.425, 9.243, 6.082], [7.815, 1.216, 8.538], [9.622, 6.257, 6.0], [5.628, 2.714, 8.818], [4.642, 7.911, 10.569], [1.748, 3.213, 10.28], [0.888, 3.761, 14.285], [0.784, 2.546, 5.48], [5.471, 4.987, 5.531], [0.204, 5.222, 5.299], [9.85, 6.064, 7.618], [5.168, 7.464, 9.101], [6.946, 2.127, 9.637], [1.981, 9.534, 9.112], [6.724, 6.075, 7.592], [6.245, 6.269, 9.077], [0.553, 4.27, 9.811], [3.261, 3.774, 10.049], [10.261, 4.904, 13.801], [9.876, 7.841, 5.653], [8.093, 5.905, 5.49], [4.972, 9.487, 10.637], [2.8, 4.302, 5.419], [1.184, 4.244, 7.492], [7.071, 6.484, 11.636], [6.28, 1.17, 10.746], [1.312, 6.681, 8.978], [1.861, 1.782, 9.493], [7.782, 2.583, 13.314], [4.568, 3.92, 9.119], [5.486, 5.033, 9.789], [3.598, 0.368, 7.704], [8.024, 10.09, 8.448], [1.741, 8.051, 9.79], [5.556, 7.133, 11.691], [4.524, 2.376, 6.014], [1.084, 0.961, 5.783], [5.212, 10.276, 5.698], [9.383, 9.387, 5.894], [6.435, 10.095, 10.906], [9.51, 4.295, 12.5], [0.676, 0.633, 18.344], [1.238, 4.073, 5.88], [2.177, 0.593, 8.493], [4.113, 4.438, 7.671], [5.826, 3.123, 16.848], [6.049, 7.687, 5.684], [3.068, 7.656, 10.661], [2.629, 0.649, 5.302], [7.685, 9.568, 9.964], [7.513, 1.622, 14.631], [6.734, 9.429, 7.684], [9.28, 9.691, 7.5], [1.032, 0.646, 7.37], [7.847, 3.134, 10.598], [0.728, 6.167, 13.434], [0.593, 8.355, 10.901], [10.432, 10.447, 5.201], [4.257, 4.004, 6.114], [5.967, 1.35, 14.735], [7.04, 4.998, 12.298], [0.406, 9.486, 12.017], [3.039, 1.766, 14.278], [0.467, 5.274, 8.512], [0.932, 7.529, 14.276], [6.75, 9.759, 12.459], [0.111, 8.704, 13.459], [6.55, 6.152, 5.997], [4.901, 9.231, 23.983], [7.366, 7.812, 22.64], [2.351, 9.355, 24.096], [8.777, 9.268, 19.857], [4.53, 6.567, 15.97], [-0.45, 0.576, 22.054], [2.01, 2.428, 18.802], [9.874, 9.382, 24.139], [9.202, 0.808, 23.786], [6.058, 5.947, 20.509], [-0.395, 7.672, 22.056], [3.408, 2.429, 20.379], [8.969, 4.145, 23.654], [7.182, 5.864, 16.482], [0.119, 7.579, 15.685], [7.995, 7.974, 14.721], [4.046, 4.105, 15.292], [2.07, 2.492, 16.681], [2.462, 6.012, 24.024], [7.39, 3.96, 22.47], [4.736, 0.827, 19.884], [-0.034, 2.471, 23.933], [7.835, 5.838, 24.114], [6.122, 9.416, 22.413], [3.337, 0.855, 18.344], [0.73, 5.902, 20.341], [4.822, 4.335, 22.03], [1.932, 5.829, 18.654], [4.93, 0.756, 22.178], [4.659, 7.656, 19.809], [3.605, 7.694, 23.535], [1.295, 2.467, 22.407], [7.307, 9.553, 18.46], [2.118, 7.721, 22.12], [1.007, 9.418, 22.49], [5.392, 5.241, 18.288], [3.657, 0.508, 23.787], [9.84, 0.646, 19.924], [0.7, 2.294, 20.402], [9.028, 7.487, 23.691], [-0.225, 5.898, 23.995], [6.166, 9.782, 20.37], [2.196, 4.259, 22.18], [3.637, 9.454, 19.979], [5.183, 1.198, 24.795], [4.542, 4.197, 20.009], [9.44, 10.151, 11.939], [8.053, 2.418, 24.495], [6.331, 5.786, 22.597], [9.684, 4.08, 19.983], [7.441, 0.328, 23.065], [8.667, 2.314, 20.077], [3.725, 4.395, 23.689], [7.319, 5.968, 18.841], [0.61, 4.105, 18.563], [3.426, 6.069, 20.036], [4.815, 7.805, 21.863], [2.882, 2.472, 23.858], [8.159, 4.172, 18.476], [5.86, 2.662, 19.616], [1.866, 5.557, 16.54], [4.954, 6.224, 23.971], [2.135, 0.603, 22.266], [1.089, 5.922, 22.426], [7.31, 2.365, 18.121], [8.691, 5.953, 20.364], [5.414, 3.751, 24.475], [5.987, 0.583, 18.09], [2.073, 9.481, 18.659], [-0.35, 4.171, 22.024], [9.979, 7.594, 19.893], [6.243, 2.265, 23.556], [8.83, 7.056, 16.099], [1.471, 2.87, 11.814], [2.484, 7.874, 14.43], [2.244, 4.003, 15.671], [3.474, 8.253, 16.078], [9.761, 0.321, 16.337], [8.322, 9.147, 13.209], [2.055, 9.445, 16.626], [1.608, 0.034, 12.217], [8.509, 9.021, 16.898], [8.582, 0.733, 18.227], [4.682, 9.538, 15.877], [3.424, 7.763, 18.051], [5.483, 5.014, 16.44], [9.319, 5.402, 15.014], [4.43, 1.294, 16.118], [1.532, 1.633, 13.326], [6.306, 7.794, 18.562], [3.155, 4.098, 18.465], [0.302, 1.111, 14.53], [8.217, 2.062, 16.064], [0.781, 9.463, 20.386], [8.168, 7.457, 12.285], [8.317, 0.163, 14.456], [0.959, 7.696, 18.545], [9.01, 6.894, 18.07]]}, "run_times": ["melt and quench of 2 cells with the learned potential PET-MAD, 64 runs (170 atoms): 3,307 to 7,091 s each on 4 vCPUs (AMD EPYC, Intel Xeon).", "r²SCAN relaxation, 127 runs (170 atoms): 112 to 1,051 s each on 16 vCPUs (AMD EPYC, Intel Xeon).", "HSE06 single point, 4 runs (170 atoms): 429 to 949 s each on 16 vCPUs (AMD EPYC, Intel Xeon)."]}